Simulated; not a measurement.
{"formula": "RhAsP", "space_group": "P2_1/c", "property": "relaxed structure and formation energy", "method": {"name": "r²SCAN", "program": "dft", "known_error": "On compounds other than oxides and halides in our tests, it missed measured formation enthalpies by 0.06 eV per atom and volumes by 1.6% on average. Its competing phases and elements may have used any of our builds. Put on one zero, their energies agreed within 0.13 meV per atom in nine of ten, but about one magnetic run in fifty ended in another state."}, "notes": ["A learned potential took the relaxation's first steps, and DFT finished it. No distortion of lower symmetry was looked for, except any that an order of spins or orbitals brings, so the crystal may be unstable against one.", "The hull is built from a list of measured and predicted phases of these elements, in the same method. Most of those were relaxed by a learned potential and then loosely by DFT, which in a few left the potential's cell as it was.", "In our tests the cohesive energies of 22 transition metals missed by 0.4 eV per atom on average, and a compound carries its elements' errors in proportion.", "The formation energy is relative to fcc Rh, black As (not its usual form) and black P (measured enthalpies usually start from red P or else from white P, which lies higher)."], "caution": "Some of these results are doubtful; see the notes after them.", "values": {"formation_energy_eV_per_atom": -0.67, "energy_above_hull_meV_per_atom": 0, "cohesive_energy_eV_per_atom": 4.57, "band_gap_eV": 0.61, "gap_is_direct": false, "least_direct_gap_eV": 0.68, "density_g_per_cm3": 7.09, "volume_Å3_per_atom": 16.3, "magnetic_order": "none", "dimensions_of_bonding": 3, "is_polar": false, "nearest_neighbours_Å": {"Rh–P": 2.33, "As–P": 2.35}, "neighbours": {"Rh": "3 P at 2.33 Å, 3 As (1 at 2.50 and 2 at 2.51 Å) and 1 Rh at 2.82 Å [RhP₃As₃ octahedron, angles 82 to 105°]", "As": "1 P at 2.35 Å and 3 Rh (1 at 2.50 and 2 at 2.51 Å)", "P": "3 Rh at 2.33 Å and 1 As at 2.35 Å"}, "lowest_mixture_of_other_formulas": [{"formula": "RhAs2", "space_group": "P2_1/c", "share_of_atoms": 0.5, "formation_energy_eV_per_atom": -0.568, "structure_is_from": "the Materials Project"}, {"formula": "RhP2", "space_group": "P2_1/c", "share_of_atoms": 0.5, "formation_energy_eV_per_atom": -0.741, "structure_is_from": "the Materials Project"}], "energy_above_that_mixture_meV_per_atom": -16}, "structure": {"cell": {"a": 5.943, "b": 5.95, "c": 5.999, "beta": 112.81}, "sites": [["Rh", "4e", 0.2179, 0.0088, 0.208], ["As", "4e", 0.3407, 0.6222, 0.1376], ["P", "4e", 0.1587, 0.1281, 0.8199]], "relaxed_in": "r²SCAN", "before_relaxation": {"source": "a calculated one, made by putting other elements into a structure from the Materials Project or the Crystallography Open Database and relaxing it with the learned potential PET-OMat", "space_group": "P2_1/c", "cell": {"a": 5.975, "b": 5.992, "c": 6.017, "beta": 112.67}, "sites": [["Rh", "4e", 0.2168, 0.01, 0.2068], ["As", "4e", 0.3421, 0.6237, 0.1367], ["P", "4e", 0.1579, 0.1289, 0.8185]]}}, "notes_on_the_results": {"notes": ["With a gap as narrow as this crystal's, r²SCAN can put the wrong valley lowest, as it does in Ge.", "Through its 3 P, Rh shares an edge with 1 Rh, and corners with 4 Rh (Rh–P–Rh 124 to 126°). That count leaves out As.", "Another structure of this formula, one from Alexandria in space group P2_1, lies 28 meV per atom above the crystal.", "No moments survive from a start with parallel spins.", "The band gap is indirect, from a point near k = (0.41, 0.49, −0.55) to a point near k = (0.05, 0.03, 0.07). The least direct gap lies at a point near k = (0.41, 0.48, −0.55). Here k is in the reciprocal axes of the conventional cell.", "At its size, the gap in r²SCAN is typically 20 to 40% too narrow, by our tests, and can be under half the real one."]}, "run_times": {"relaxation_and_ground_state": ["The learned potential PET-MAD, first guess at the structure, which DFT may not use (12 atoms): 18 s on 4 vCPUs (AMD EPYC).", "r²SCAN single point, 2 runs (12 atoms): 13 s (48 k-points, spin-polarised) and 30 s (192 k-points) on 4 vCPUs (AMD EPYC).", "r²SCAN single point (12 atoms, 256 k-points): 13 s on 16 vCPUs (AMD EPYC).", "r²SCAN relaxation (12 atoms, 96 k-points, 6 steps): 10 s on 16 vCPUs (AMD EPYC).", "r²SCAN single point with band energies (12 atoms, 128 k-points, bands at 199 k-points): 13 s on 16 vCPUs (AMD EPYC).", "r²SCAN single point with band energies, 5 runs (12 atoms, 128 k-points): from 17 s (bands at 25 k-points) to 24 s (bands at 45 k-points) on 4 vCPUs (AMD EPYC), summing to 1.7 min.", "Together these used 21 vCPU-minutes."]}}